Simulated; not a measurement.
{"material": "amorphous SiO₂/largely crystalline HfO₂ with an oxide layer of 50% In and 50% Zr", "family": "dipole layers between amorphous silica and largely crystalline hafnia", "design": {"dopant": "Zr", "codopant": "In", "share": 50}, "added_cations_1e14_per_cm2": {"In": 3.63, "Zr": 3.63}, "method": "Learned potentials made this structure. NEP89 quenched the two films, and PET-MAD relaxed them, and then, with every mass set to 25 u, melted the middle of the stack at 5000 K, held it at 3200 K for 4.5 ps, cooled it to 1400 K in 9 ps and then to 100 K, and relaxed it. r²SCAN at 500 eV (PAW, Γ point, dipole correction) then relaxed it for up to 12 steps, towards 0.12 eV/Å. Atoms tagged 0 stayed where the potentials put them, and those tagged 2 moved as one body. The undoped stacks' and crystalline oxides' values were calculated beforehand in the DFT code, with the same PAW files. A threshold shift is the vacuum step of a blank, which is the same stack with a layer of HfO₂, less this stack's.", "check_against_measurements": "This method missed its check: for six elements, differences between mean shifts were 0.32 V off, where 0.25 was allowed and predicting no change gives 0.44. That supports a large change's direction, and not its size. The other quantities are unchecked. No measured shift was compared for In. No measured shift was compared for Zr.", "limits": "There is no silicon channel, gate metal or fixed charge, and the layer was put at the interface by hand. The potentials have no explicit long-range electrostatics. PET-MAD's energies favour large dipoles more than r²SCAN's do, so it probably exaggerates differences between layers. The slab's free faces can set its gap. The melt's height is fixed by an assumed volume for each oxide, which the added thickness mostly repeats.", "note": "This is one small glass. Its step scatters from glass to glass by 0.6 to 1.2 V, depending on the layer, so only the mean of many is a prediction. A state's shares are as the DFT code divides it among the atoms, and another division would give other shares.", "zero_of_the_shifts": "The blank only adds HfO₂ to HfO₂, which should shift nothing, yet its vacuum step lies 0.26 ± 0.05 V from that of the stack with no layer, for an unknown cause. So the zero of these shifts is unsure by about that much, and those from the blank were mostly more negative than the measured ones. This layer's mean shift is negative from the blank and positive from the stack with no layer, so the calculation doesn't show which way it moves a threshold.", "threshold_shift_of_all_cells_V": {"mean": -0.121, "standard_error": 0.066, "cells": 128, "mean_from_the_stack_with_no_layer": 0.144}, "r2SCAN": {"vacuum_step_hafnia_less_silica_eV": -1.213, "slab_gap_eV": 2.66, "highest_filled_state_shares": {"O": 0.96, "Si": 0.0, "Hf": 0.03, "Zr": 0.0, "In": 0.0}, "lowest_empty_state_shares": {"O": 0.54, "Si": 0.02, "Hf": 0.04, "Zr": 0.03, "In": 0.38}, "threshold_shift_V": -0.467, "largest_force_left_eV_per_angstrom": 0.092, "dopants": {"In": {"effective_coordination_number": 4.96, "oxygen_bond_angstrom": 2.146, "share_of_its_oxygens_on_Si": 0.26, "share_of_its_oxygens_on_Hf": 0.79}, "Zr": {"effective_coordination_number": 4.5, "oxygen_bond_angstrom": 2.028, "share_of_its_oxygens_on_Si": 0.35, "share_of_its_oxygens_on_Hf": 0.59}}, "Si_O_Si_bridges": 41, "oxygens_on_one_Si": 14, "O_O_bonds": 0}, "structure_from_the_learned_potentials": {"cell_angstrom": [10.5, 10.5, 29.0], "elements": "O O Si O O Si O Si Si O O O Si O O O O O O O O O O Si O O O O O Si Si O Si Si O O O O Si O O O O Si Si O Si Si Si O O Si Si O Si O O O Si O O O Si O Si O O Si O O O Si O O Hf O O O Hf O Hf O O O O O O Hf O O Hf O O O O O Hf O Hf O Hf O Hf O Hf Hf O Hf Hf Hf O Hf O O Hf O O Hf O Hf O Hf O O O O O O O O Hf Hf O Hf O O O O Hf O Hf O O O O Zr O Zr O O In O O O O O Zr In In O In Zr O O O O", "tags": "1011100100000111101111000110011001011110001000101000001011010010000110101212212112111221121111211222112222122221212121221122122111121112222112121111111111111111111111", "positions_angstrom": [[6.647, 7.077, 10.938], [4.267, 9.809, 8.636], [0.711, 9.193, 13.443], [8.45, 3.43, 11.282], [7.754, 0.306, 13.257], [1.011, 0.326, 6.589], [6.202, 9.382, 6.716], [7.082, 10.374, 11.865], [4.406, 6.244, 7.058], [1.91, 1.123, 5.488], [3.037, 5.492, 7.449], [6.726, 3.792, 5.028], [10.164, 8.204, 6.476], [1.17, 6.808, 9.906], [8.117, 7.318, 16.603], [1.088, 7.986, 12.341], [7.254, 3.528, 13.63], [7.624, 4.59, 7.446], [2.141, 9.288, 10.252], [5.716, 9.513, 12.171], [1.758, 2.317, 13.396], [0.61, 2.127, 11.043], [8.337, 10.475, 7.707], [10.288, 6.881, 9.018], [7.386, 8.302, 8.755], [1.661, 3.718, 9.087], [8.082, 9.324, 11.084], [5.408, 3.419, 7.31], [9.9, 5.67, 8.012], [1.961, 7.815, 10.91], [6.512, 6.82, 16.536], [10.489, 1.35, 7.295], [3.357, 1.663, 6.014], [1.953, 2.606, 10.222], [8.288, 2.269, 6.375], [1.929, 9.412, 14.475], [2.758, 1.276, 9.764], [2.039, 4.958, 13.151], [7.82, 7.948, 10.259], [9.252, 4.658, 5.524], [2.946, 2.609, 7.295], [0.332, 9.541, 5.863], [4.226, 3.262, 13.362], [2.288, 4.052, 7.624], [7.985, 3.82, 6.056], [8.599, 2.178, 9.01], [7.595, 2.554, 10.233], [4.647, 9.438, 7.095], [2.782, 10.288, 9.155], [0.233, 6.815, 5.841], [1.908, 10.267, 7.813], [6.268, 4.406, 8.299], [8.918, 1.454, 7.613], [4.84, 5.424, 5.692], [0.453, 1.718, 12.616], [10.433, 8.205, 8.091], [3.422, 7.281, 11.294], [6.466, 3.617, 9.685], [7.622, 9.087, 7.37], [9.158, 7.052, 10.159], [4.16, 0.255, 6.242], [5.475, 5.844, 8.266], [8.677, 3.73, 12.844], [4.175, 7.852, 6.848], [10.364, 5.351, 6.48], [8.543, 8.26, 6.317], [1.026, 4.237, 6.623], [2.749, 3.517, 12.832], [2.895, 3.405, 11.238], [4.233, 2.712, 5.098], [6.927, 1.224, 10.905], [5.255, 3.833, 5.713], [0.275, 0.981, 20.337], [6.79, 0.783, 23.911], [6.833, 9.512, 19.839], [6.793, 4.282, 23.921], [1.538, 0.781, 23.912], [6.609, 5.301, 15.931], [2.834, 9.523, 23.543], [0.51, 0.698, 16.047], [1.645, 5.989, 19.788], [9.56, 2.53, 22.152], [5.446, 9.716, 18.391], [5.908, 6.61, 18.018], [7.332, 2.615, 19.008], [9.231, 7.782, 23.964], [6.838, 6.029, 21.96], [7.198, 3.75, 17.258], [0.186, 7.676, 20.126], [6.835, 9.532, 21.954], [4.694, 6.1, 19.5], [3.69, 0.666, 16.21], [5.775, 7.896, 15.613], [5.488, 7.923, 20.306], [6.839, 2.539, 21.958], [3.762, 4.413, 15.723], [2.118, 5.325, 16.576], [1.586, 6.027, 21.96], [2.837, 2.526, 23.545], [6.79, 7.784, 23.913], [10.252, 9.584, 19.449], [0.583, 5.922, 18.038], [8.086, 9.529, 23.538], [4.306, 9.525, 22.152], [0.172, 0.78, 22.438], [8.087, 2.528, 23.542], [8.51, 0.305, 19.668], [8.087, 6.029, 23.545], [2.835, 6.024, 23.547], [0.172, 7.779, 22.439], [3.98, 7.776, 23.97], [3.893, 2.569, 16.827], [3.985, 4.275, 23.972], [8.333, 5.1, 18.187], [5.421, 7.777, 22.442], [3.04, 7.499, 19.962], [4.309, 6.027, 22.159], [9.161, 2.315, 19.885], [1.538, 7.776, 23.915], [0.175, 4.28, 22.442], [5.245, 3.592, 17.973], [3.53, 9.249, 19.159], [9.231, 0.777, 23.963], [9.558, 9.531, 22.146], [3.597, 1.864, 18.92], [3.979, 0.771, 23.965], [1.589, 2.536, 21.958], [7.218, 10.44, 16.031], [5.524, 4.459, 20.381], [1.968, 3.224, 17.209], [5.424, 4.402, 14.401], [5.426, 4.279, 22.446], [2.873, 4.483, 20.14], [5.374, 2.58, 19.741], [5.82, 2.664, 15.749], [4.311, 2.529, 22.158], [1.585, 9.527, 21.956], [9.234, 4.278, 23.966], [5.42, 0.777, 22.44], [10.187, 2.435, 18.26], [9.271, 6.801, 18.252], [1.542, 4.279, 23.92], [3.185, 5.897, 18.137], [9.559, 6.029, 22.156], [10.237, 8.847, 17.393], [0.556, 5.936, 13.964], [0.481, 4.489, 15.414], [1.648, 9.529, 16.457], [1.688, 9.949, 18.733], [0.111, 4.053, 20.313], [5.182, 9.721, 16.322], [3.342, 8.704, 17.265], [5.318, 6.104, 13.425], [1.539, 6.886, 15.471], [8.544, 2.731, 16.129], [9.971, 8.46, 14.239], [0.102, 2.602, 16.329], [7.346, 1.623, 14.725], [8.763, 9.159, 15.749], [0.327, 0.109, 12.749], [1.79, 2.699, 19.727], [5.187, 7.55, 12.121], [9.384, 5.139, 13.145], [8.368, 8.307, 19.268], [5.618, 0.684, 20.401], [9.679, 2.474, 13.348]]}, "structure_after_r2SCAN": {"cell_angstrom": [10.5, 10.5, 29.0], "elements": "O O Si O O Si O Si Si O O O Si O O O O O O O O O O Si O O O O O Si Si O Si Si O O O O Si O O O O Si Si O Si Si Si O O Si Si O Si O O O Si O O O Si O Si O O Si O O O Si O O Hf O O O Hf O Hf O O O O O O Hf O O Hf O O O O O Hf O Hf O Hf O Hf O Hf Hf O Hf Hf Hf O Hf O O Hf O O Hf O Hf O Hf O O O O O O O O Hf Hf O Hf O O O O Hf O Hf O O O O Zr O Zr O O In O O O O O Zr In In O In Zr O O O O", "tags": "1011100100000111101111000110011001011110001000101000001011010010000110101212212112111221121111211222112222122221212121221122122111121112222112121111111111111111111111", "positions_angstrom": [[6.685, 7.16, 10.979], [4.267, 9.809, 8.636], [0.969, 9.279, 13.478], [8.597, 3.53, 11.221], [7.838, 0.38, 13.3], [1.011, 0.326, 6.589], [6.202, 9.382, 6.716], [7.163, 10.464, 11.903], [4.406, 6.244, 7.058], [1.91, 1.123, 5.488], [3.037, 5.492, 7.449], [6.726, 3.792, 5.028], [10.164, 8.204, 6.476], [1.178, 6.84, 9.923], [8.637, 7.492, 16.593], [1.31, 8.046, 12.377], [7.548, 3.696, 13.602], [7.624, 4.59, 7.446], [2.147, 9.328, 10.244], [5.784, 9.616, 12.189], [2.017, 2.392, 13.376], [0.795, 2.215, 11.075], [8.337, 10.475, 7.707], [10.288, 6.881, 9.018], [7.386, 8.302, 8.755], [1.753, 3.767, 9.125], [8.122, 9.409, 11.066], [5.408, 3.419, 7.31], [9.9, 5.67, 8.012], [2.045, 7.843, 10.873], [7.011, 7.037, 16.456], [10.489, 1.35, 7.295], [3.357, 1.663, 6.014], [2.123, 2.644, 10.224], [8.288, 2.269, 6.375], [2.176, 9.582, 14.503], [2.839, 1.293, 9.717], [2.326, 4.989, 13.012], [7.849, 8.017, 10.268], [9.252, 4.658, 5.524], [2.946, 2.609, 7.295], [0.332, 9.541, 5.863], [4.514, 3.38, 13.382], [2.288, 4.052, 7.624], [7.985, 3.82, 6.056], [8.599, 2.178, 9.01], [7.664, 2.63, 10.253], [4.647, 9.438, 7.095], [2.796, 10.305, 9.14], [0.233, 6.815, 5.841], [1.908, 10.267, 7.813], [6.268, 4.406, 8.299], [8.918, 1.454, 7.613], [4.84, 5.424, 5.692], [0.688, 1.795, 12.641], [10.433, 8.205, 8.091], [3.526, 7.325, 11.194], [6.508, 3.662, 9.703], [7.622, 9.087, 7.37], [9.17, 7.091, 10.162], [4.16, 0.255, 6.242], [5.475, 5.844, 8.266], [8.947, 3.844, 12.763], [4.175, 7.852, 6.848], [10.364, 5.351, 6.48], [8.543, 8.26, 6.317], [1.026, 4.237, 6.623], [3.05, 3.546, 12.782], [3.191, 3.341, 11.193], [4.233, 2.712, 5.098], [7.005, 1.332, 10.979], [5.255, 3.833, 5.713], [0.881, 1.348, 20.274], [7.655, 1.152, 23.856], [7.412, 9.791, 19.784], [7.658, 4.652, 23.865], [2.404, 1.15, 23.856], [7.033, 5.516, 15.849], [3.699, 9.892, 23.487], [1.08, 1.199, 16.09], [2.279, 6.297, 19.716], [10.425, 2.9, 22.096], [5.95, 10.031, 18.396], [6.394, 6.892, 17.932], [7.767, 2.855, 18.962], [10.096, 8.152, 23.908], [7.703, 6.398, 21.904], [7.634, 4.002, 17.261], [0.953, 8.055, 20.108], [7.7, 9.902, 21.898], [5.28, 6.342, 19.492], [4.088, 0.905, 16.213], [6.355, 8.173, 15.535], [6.288, 8.172, 20.283], [7.704, 2.908, 21.902], [4.152, 4.576, 15.736], [2.57, 5.632, 16.546], [2.452, 6.396, 21.904], [3.702, 2.896, 23.49], [7.656, 8.153, 23.857], [10.865, 9.874, 19.379], [1.083, 6.288, 17.97], [8.951, 9.898, 23.482], [5.172, 9.894, 22.096], [1.038, 1.15, 22.382], [8.952, 2.898, 23.486], [9.106, 0.575, 19.594], [8.952, 6.399, 23.489], [3.7, 6.394, 23.491], [1.037, 8.149, 22.383], [4.845, 8.146, 23.914], [4.34, 2.833, 16.87], [4.85, 4.644, 23.916], [8.787, 5.347, 18.18], [6.286, 8.146, 22.386], [3.768, 7.812, 19.952], [5.174, 6.396, 22.103], [9.51, 2.476, 19.977], [2.404, 8.146, 23.859], [1.041, 4.649, 22.386], [5.678, 3.922, 17.974], [4.06, 9.551, 19.113], [10.096, 1.146, 23.907], [10.423, 9.9, 22.09], [4.129, 2.092, 18.928], [4.844, 1.141, 23.909], [2.454, 2.906, 21.903], [7.719, 10.704, 16.12], [6.346, 4.8, 20.332], [2.417, 3.552, 17.387], [5.748, 4.558, 14.378], [6.291, 4.648, 22.39], [3.748, 4.844, 20.062], [5.828, 2.946, 19.761], [6.212, 2.848, 15.786], [5.177, 2.899, 22.102], [2.45, 9.897, 21.9], [10.1, 4.647, 23.91], [6.286, 1.146, 22.384], [10.49, 2.947, 18.407], [9.744, 7.012, 18.251], [2.407, 4.649, 23.864], [3.664, 6.243, 18.078], [10.424, 6.399, 22.1], [10.781, 9.28, 17.336], [0.942, 6.038, 13.868], [0.883, 4.725, 15.459], [2.272, 10.106, 16.433], [2.26, 10.306, 18.674], [1.058, 4.652, 20.279], [5.691, 9.947, 16.326], [3.864, 9.0, 17.216], [5.45, 6.268, 13.49], [2.141, 6.951, 15.171], [8.948, 2.983, 16.105], [10.242, 8.551, 14.258], [0.478, 2.999, 16.494], [7.768, 1.818, 14.728], [9.219, 9.37, 15.822], [0.553, 0.188, 12.782], [2.367, 3.073, 19.657], [5.236, 7.668, 12.146], [9.749, 5.195, 13.051], [9.005, 8.604, 19.252], [6.367, 1.075, 20.356], [9.866, 2.532, 13.295]]}, "run_times": ["melt and quench of 2 cells with the learned potential PET-MAD, 64 runs (166 atoms): 2,356 to 4,833 s each on 4 vCPUs (AMD EPYC, Intel Xeon).", "r²SCAN relaxation, 128 runs (166 atoms): 92 to 1,070 s each on 16 vCPUs (AMD EPYC, Intel Xeon).", "HSE06 single point, 4 runs (166 atoms): 469 to 972 s each on 16 vCPUs (AMD EPYC, Intel Xeon)."]}